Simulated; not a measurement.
{"formula": "LaCrGeO5", "space_group": "Pbam", "property": "refractive index and optical absorption", "method": {"name": "r²SCAN+U by independent particles, moved to HSE06's gap, without excitons, local fields, phonons or spin–orbit coupling", "program": "dft", "known_error": "We have no test on magnets, and in our tests on 54 other crystals with direct gaps over 1.2 eV, it missed the refractive index measured below the gap by 3% on average."}, "notes": ["In a magnet one shift for all transitions is crude, and those within an ion's own shell, which colour many such crystals, are missing. r²SCAN+U misplaces the f levels of La, so the transitions from or to them are unreliable.", "The onsets share the error of HSE06's gap. In our tests on 44 magnetic insulators of 3d metals, HSE06 missed the measured gap, mostly an edge of absorption, by 0.7 eV on average, and was usually too wide.", "The remaining notes are on the crystal's structure and ground state.", "In our tests on oxides, the gap in r²SCAN with a U missed measured ones by 0.5 eV on average, and was about as often too wide as too narrow.", "r²SCAN+U can choose the wrong magnetic order, or give one to a crystal that really has none."], "caution": "The crystal's structure or ground state is in some doubt; see the notes after the results.", "structure": {"cell": {"a": 7.658, "b": 8.616, "c": 5.8}, "sites": [["La", "4g", 0.1476, 0.3249, 0], ["Cr", "4e", 0, 0, 0.2591], ["Ge", "4h", 0.1132, 0.6412, 0.5], ["O", "4f", 0, 0.5, 0.2949], ["O", "4g", 0.1573, 0.0499, 0], ["O", "4h", 0.168, 0.0729, 0.5], ["O", "8i", 0.0987, 0.7826, 0.2635]], "relaxed_in": "r²SCAN+U (U = 1 eV on Cr)", "starting_structure": "a guess, made by putting other elements into another crystal's structure, and relaxing or resizing it with learned potentials"}, "values": {"refractive_index_at_long_wavelengths": 1.99, "electronic_permittivity": 3.97, "refractive_index_at_589_nm": 2.03, "refractive_index_at_589_nm_by_polarisation": {"along a": 1.99, "along b": 2.05, "along c": 2.04}, "birefringence_at_long_wavelengths": 0.055, "birefringence_at_589_nm": 0.06, "abbe_number": 41, "onset_of_direct_absorption_at_1_per_μm_eV": 4.83, "onset_above_band_gap_eV": 0.58, "onset_of_direct_absorption_at_10_per_μm_eV": 5.37, "direct_absorption_at_589_nm_per_μm": 0, "efficiency_of_an_ideal_solar_cell_0.5_μm_thick_by_direct_absorption_percent": 0.0}, "ground_state": {"method": "r²SCAN+U", "program": "dft", "energy_above_hull_meV_per_atom": 0, "magnetic_order": "antiferromagnetic"}, "notes_on_the_results": {"notes": ["Every transition is moved up by 1.44 eV, which makes the least direct gap 4.25 eV, as in HSE06. That is also its band gap, to within 0.02 eV.", "The transition across r²SCAN+U's least direct gap is forbidden or nearly so: its Kane energy 2|p|²/m is under 0.01 eV. The first transition at that point whose mean Kane energy is 1 eV or more lies 1.97 eV higher.", "Direct absorption that is under 1 per μm, but can still matter in a thick piece, begins at the least direct gap of 4.25 eV.", "Some polarisation reaches 1 per μm at 4.77 eV, and at 5.07 eV all of them do, a spread of 0.30 eV. By axis, it is first reached at 4.87 eV along a, 4.77 eV along b and 5.07 eV along c. In between, the strongest absorption falls back to 1.9 per μm, at 4.90 eV.", "Up to 11 eV, the mean ε₂, smoothed by 0.1 eV, has peaks of 0.66 at 5.4 eV, 5.0 at 8.1 eV and 4.3 at 10.4 eV.", "The remaining notes are on the crystal's structure and ground state.", "In rougher runs, whose k-points may differ, another magnetic order lies only 2.0 meV per Cr above the one that is given, and has a gap in r²SCAN+U that is about 0.4 eV wider."]}, "run_times": {"this_property": ["HSE06 single point with band energies (64 atoms, 8 k-points, bands at 4 k-points, spin-polarised): 70 s on 32 vCPUs (AMD EPYC).", "r²SCAN+U single point with independent-particle optics (64 atoms, 64 k-points, 584 bands, k·p interpolation between the k-points, spin-polarised): 6.7 min on 16 vCPUs (AMD EPYC).", "r²SCAN+U single point with independent-particle optics (64 atoms, 64 k-points, 1 k-point for the optics, 231 empty bands, spin-polarised): 2.6 min on 16 vCPUs (AMD EPYC).", "Together these used 3.1 vCPU-hours."]}}